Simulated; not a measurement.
{"formula": "Ca2LaMoO6", "space_group": "P2_1/c", "property": "electric field gradients and quadrupole couplings", "method": {"name": "r²SCAN+U (U = 2.7 eV on Mo)", "program": "dft", "known_error": "In our tests on 74 crystals, none a known magnet or with a U, 83 quadrupole couplings lay typically 10% from the measured ones, but small ones can be far off, and in four salts with nearly degenerate d orbitals Fe's Mössbauer splittings were mostly 1.6 to 3 times too large."}, "notes": ["The gradients are for atoms at rest. Vzz is the tensor's principal value of largest size. A coupling is the size of eQVzz/h, for the isotope's tabulated quadrupole moment Q (Stone, IAEA, INDC(NDS)-0833, 2021). A site's number counts its element's sites in the structure's order.", "The gradients are those of the magnetic state, whose order, uneven filling of the orbitals or slight distortion can give a site a gradient or an asymmetry that the structure's symmetry forbids. Where it makes a site's atoms differ, the largest is given. An NQR line leaves out the hyperfine field of that order, which would split it.", "The remaining notes are on the crystal's structure and ground state.", "The gap in r²SCAN+U may be too narrow, but a U on Mo or W can also open a gap in a crystal that is really a metal.", "r²SCAN+U can choose the wrong magnetic order, or give one to a crystal that really has none.", "A U can give moments to a compound with one d electron that really has none, as it does the metal SrVO₃, and VO₂, whose ions really pair."], "caution": "Some of these results are doubtful; see the notes after them.", "values": {"sites": {"Ca": {"Vzz_1e21_V_per_m2": -3.52, "asymmetry": 0.88, "isotope": "43Ca", "quadrupole_coupling_size_MHz": 3.47, "highest_NQR_line_MHz": 0.681}, "La": {"Vzz_1e21_V_per_m2": -13.5, "asymmetry": 0.6, "Vzz_axis": "at 55° to its shortest bond (to O)", "isotope": "139La", "quadrupole_coupling_size_MHz": 67.4, "highest_NQR_line_MHz": 13.9}, "Mo": {"Vzz_1e21_V_per_m2": 4.9, "asymmetry": 0.77, "isotope": "95Mo", "quadrupole_coupling_size_MHz": 2.61, "highest_NQR_line_MHz": 0.716}, "O1": {"Vzz_1e21_V_per_m2": 1.31, "asymmetry": 0.37, "isotope": "17O", "quadrupole_coupling_size_MHz": 0.809, "highest_NQR_line_MHz": 0.237}, "O2": {"Vzz_1e21_V_per_m2": -3.77, "asymmetry": 0.53, "isotope": "17O", "quadrupole_coupling_size_MHz": 2.33, "highest_NQR_line_MHz": 0.667}, "O3": {"Vzz_1e21_V_per_m2": 3.1, "asymmetry": 0.98, "isotope": "17O", "quadrupole_coupling_size_MHz": 1.92, "highest_NQR_line_MHz": 0.51}}}, "structure": {"cell": {"a": 5.608, "b": 5.981, "c": 9.964, "beta": 124.37}, "sites": [["Ca", "4e", 0.2283, 0.0523, 0.7379], ["La", "2a", 0, 0, 0], ["Mo", "2d", 0.5, 0, 0.5], ["O", "4e", 0.1694, 0.1598, 0.4566], ["O", "4e", 0.2492, 0.7197, 0.4149], ["O", "4e", 0.3999, 0.0769, 0.2755]], "relaxed_in": "r²SCAN+U (U = 2.7 eV on Mo)", "starting_structure": "a guess, made by putting other elements into a known structure and scaling its cell"}, "ground_state": {"method": "r²SCAN+U", "program": "dft", "energy_above_hull_meV_per_atom": 85, "magnetic_order": "ferromagnetic", "kind_of_order_is_decided_in_this_method": false}, "notes_on_the_results": {"notes": ["Where the asymmetry is near 1, Vzz's sign and axis say little.", "The remaining notes are on the crystal's structure and ground state.", "The crystal's relaxation moved far from the starting structure.", "The magnetic order is undecided, since the lowest states are too close to rank with confidence.", "The gap depends on the order: in r²SCAN+U and on the same k-points, another state, with opposed spins and no net moment, has a gap that is 0.37 eV wider.", "The electrons with a U may settle in several states, and this is the lowest that a search found in this cell."]}, "run_times": {"this_property": ["r²SCAN+U single point with electric field gradients (20 atoms, 160 k-points, spin-polarised): 34 s on 16 vCPUs (AMD EPYC)."]}}